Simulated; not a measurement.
{"formula": "Ta5Al2Sn", "space_group": "Fmmm", "property": "Mössbauer parameters", "of": {"nucleus": "119Sn"}, "method": {"name": "r²SCAN", "program": "dft", "known_error": "In our tests its isomer shifts missed 27 measured ones by 0.12 mm/s on average, and its splittings were typically a quarter off, and too large for tin(II)."}, "notes": ["The parameters are for atoms at rest. Velocities are for the γ ray of 23.87 keV. The splitting has the sign of eQVzz, for the excited level's tabulated quadrupole moment Q of −132 mb (Stone, IAEA, INDC(NDS)-0833, 2021).", "The isomer shift is against CaSnO₃ or SnO₂, from the density at the nucleus by a straight line that is fitted to the measured shifts of 27 sites. How well it ranks similar crystals hasn't been tested.", "Spin–orbit coupling is left out, which can move the gradients at and beside Ta and Sn. In our tests it moved some heavy elements' by next to nothing, and Bi's in Bi₂Se₃ by over half.", "The remaining notes are on the crystal's structure and ground state.", "r²SCAN puts grey tin, the reference for Sn, about 0.1 eV per atom too far below white tin, the metal (against the real difference in Mehl et al., arXiv:2010.07168). So a metal's formation energy can be about 0.1 eV too high for each Sn atom, as our fit to measured intermetallics also finds, with a wide scatter. That changes its energy above the hull only where elemental Sn is a competing phase."], "values": {"sites": {"Sn": {"isomer_shift_mm_per_s": 1.47, "quadrupole_splitting_mm_per_s": -0.82, "Vzz_1e21_V_per_m2": 9.62, "asymmetry": 0.41, "Vzz_axis": "along a"}}}, "structure": {"cell": {"a": 5.16, "b": 14.671, "c": 14.862}, "sites": [["Ta", "8g", 0.2445, 0, 0], ["Ta", "16m", 0, 0.1052, 0.1704], ["Ta", "16m", 0, 0.1814, 0.3991], ["Al", "8f", 0.25, 0.25, 0.25], ["Al", "8h", 0, 0.165, 0], ["Sn", "8i", 0, 0, 0.3305]], "relaxed_in": "r²SCAN", "starting_structure": "a calculated one, made by putting other elements into a structure from the Materials Project or the Crystallography Open Database and relaxing it with the learned potential PET-OMat"}, "ground_state": {"method": "r²SCAN", "program": "dft", "energy_above_hull_meV_per_atom": 31, "magnetic_order": "none"}, "notes_on_the_results": {"notes": ["By Löwdin's projections, Sn's valence shell holds 1.25 s and 3.06 p electrons, of which the p orbital along the axis of Vzz holds 0.98 electrons, and the two across it 1.04 each on average. These counts move charge from anions to cations, so they compare only between sites with like neighbours, and to about 0.03 electron. In our tests an imbalance of under 0.2 electron followed the gradient poorly. In a few test crystals an s electron was worth about +3.6 mm/s of shift, and a p electron −0.4."]}, "run_times": {"this_property": ["r²SCAN single point with electric field gradients, 2 runs (16 atoms): 10 s (320 k-points) and 18 s (648 k-points) on 16 vCPUs (AMD EPYC).", "r²SCAN single point (16 atoms, 320 k-points): 17 s on 16 vCPUs (AMD EPYC).", "Together these used 12 vCPU-minutes."]}}